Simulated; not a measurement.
{"formula": "Y2IrPtAl4", "space_group": "Amm2", "property": "electric field gradients and quadrupole couplings", "method": {"name": "r²SCAN", "program": "dft", "known_error": "These runs use's own PAW data, which differ from the ground state's."}, "notes": ["The gradients are for atoms at rest. Vzz is the tensor's principal value of largest size. A coupling is the size of eQVzz/h, for the isotope's tabulated quadrupole moment Q (Stone, IAEA, INDC(NDS)-0833, 2021). A site's number counts its element's sites in the structure's order.", "Spin–orbit coupling is left out, which can move the gradients at and beside Ir and Pt. In our tests it moved some heavy elements' by next to nothing, and Bi's in Bi₂Se₃ by over half.", "We haven't compared a gradient at Pt with measurement, so the known error doesn't cover it."], "caution": "Some of these results are doubtful; see the notes after them.", "structure": {"cell": {"a": 7.044, "b": 4.185, "c": 10.356}, "sites": [["Y", "2a", 0, 0, 0], ["Y", "2b", 0.5, 0, 0.1308], ["Ir", "2a", 0, 0, 0.2784], ["Pt", "2b", 0.5, 0, 0.8505], ["Al", "4c", 0.1932, 0, 0.7201], ["Al", "4c", 0.3033, 0, 0.4102]], "relaxed_in": "r²SCAN", "starting_structure": "a calculated one from the Open Quantum Materials Database"}, "values": {"sites": {"Y1": {"Vzz_1e21_V_per_m2": -11.3, "asymmetry": 0.63}, "Y2": {"Vzz_1e21_V_per_m2": -9.15, "asymmetry": 0.75}, "Ir": {"Vzz_1e21_V_per_m2": -4.49, "asymmetry": 0.52, "Vzz_axis": "along b", "isotope": "191Ir", "quadrupole_coupling_size_MHz": 88.5, "highest_NQR_line_MHz": 46.2}, "Pt": {"Vzz_1e21_V_per_m2": 12.2, "asymmetry": 0.25}, "Al1": {"Vzz_1e21_V_per_m2": 2.68, "asymmetry": 0.13, "isotope": "27Al", "quadrupole_coupling_size_MHz": 9.51, "highest_NQR_line_MHz": 2.84}, "Al2": {"Vzz_1e21_V_per_m2": 2.4, "asymmetry": 0.5, "isotope": "27Al", "quadrupole_coupling_size_MHz": 8.5, "highest_NQR_line_MHz": 2.44}}}, "ground_state": {"method": "r²SCAN", "program": "dft", "energy_above_hull_meV_per_atom": 29, "magnetic_order": "none"}, "notes_on_the_results": {"notes": ["At Ir, a coarser mesh of k-points changes the gradient by 6%.", "By Löwdin's projections in the DFT code, Ir's d orbitals hold 8.19 electrons, and dxy + dx²−y² − (dxz + dyz)/2 − dz² is −0.03, with z along the axis of Vzz. These counts move charge from anions to cations, so they compare only between sites with like neighbours, and to about 0.03 electron. A positive imbalance makes Vzz more positive, but uneven p orbitals, which aren't counted, often outweigh it.", "The gradient at Pt is what is left of large parts that cancel.", "The gradient at Ir is less sure than the known error says.", "At Y1, Y2, Pt, Al1 and Al2, a coarser mesh of k-points may change the gradient by up to a quarter, or by 0.04 × 10²¹ V/m² where it is small."]}, "run_times": {"this_property": ["r²SCAN single point with electric field gradients (8 atoms, 2,700 k-points): 1.8 min on 4 vCPUs (Intel Xeon).", "r²SCAN single point with electric field gradients on a coarser k-mesh as a check (8 atoms, 1,344 k-points): 91 s on 4 vCPUs (Intel Xeon).", "r²SCAN single point (8 atoms, 576 k-points): 26 s on 4 vCPUs (AMD EPYC).", "Together these used 15 vCPU-minutes."]}}